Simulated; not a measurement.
{"formula": "RbEuO2", "space_group": "R-3m", "property": "orbital make-up of the electronic states", "method": {"name": "r²SCAN, with Löwdin's projections of the states", "program": "our DFT code", "known_error": "In our tests on 61 crystals, our DFT code and VASP agreed within 0.05 eV on a centre and 1 point on a share nine times in ten, but another choice of orbitals often changes a share by 10 to 60% of itself, and typically moves a centre by 0.1 eV, or by 0.3 for an early metal's d and 0.7 for a metal's p."}, "notes": ["Our DFT code projects the states on free atoms' orbitals, made orthogonal by Löwdin's method, and our own script averages over energy, so counts and shares are approximate.", "A shell's centre is the mean energy of the middle 80% of its filled states, over all its element's atoms, and its marks are the means around their 10% and 90% points. Its count includes its share of the bonds, so a formally empty shell has one too.", "What a shell has below the lowest energy that is counted, as in the 2s bands of N, O and F, is left out, so its count can be short.", "Energies are from the valence-band top, and states are counted down to −12 eV, or −17 for Rb 4p. A shell may have gaps between its marks, so its centre is a mean and needn't be a level. Weight in a distant band can pull a mark far out, and the centre too.", "The shares of the highest filled and the lowest empty state are means over any states that are degenerate with them. Those within 0.3 eV can differ, since a flatter band nearby can outweigh that state.", "The rest of the states lies in shells that aren't named, such as most elements' outer s, or in no orbital, as between the atoms. Most metals' empty p shells aren't projected on, so their neighbours' counts and shares take in part of that weight.", "The d shell of Eu is wide enough to take in part of the neighbours' states, so its weight in the filled states can be too high.", "These states are calculated without spin–orbit coupling, which would split Eu 4f and Rb 4p.", "The remaining notes are on the crystal's structure and ground state.", "r²SCAN puts Eu's filled 4f levels too high, which narrows the gap of a compound of divalent Eu or closes it, and its volume can be 5% too small. It also binds trivalent Eu too weakly, by about 0.6 eV for each Eu atom beyond its usual error, in our test against measurement.", "Beside the open 4f shell of trivalent Ce, Eu or Yb, the gap in r²SCAN usually opens at the 4f levels, and was 4 to 8 times too narrow in our tests on five oxides.", "r²SCAN can choose the wrong magnetic order, or give one to a crystal that really has none."], "caution": "The crystal's structure or ground state is in some doubt; see the notes after the results.", "structure": {"cell": {"a": 3.581, "c": 19.412}, "sites": [["Rb", "3a", 0, 0, 0], ["Eu", "3b", 0, 0, 0.5], ["O", "6c", 0, 0, 0.2258]], "relaxed_in": "r²SCAN", "starting_structure": "a measured one from the Crystallography Open Database"}, "values": {"filled_shells": {"Rb 4p": {"electrons_per_atom": 5.9, "centre_eV": -11.22, "lower_mark_eV": -11.9, "upper_mark_eV": -10.9}, "Eu 5d": {"electrons_per_atom": 1.2, "centre_eV": -2.7, "lower_mark_eV": -4.0, "upper_mark_eV": -1.8}, "Eu 4f": {"electrons_per_atom": 6.2, "centre_eV": -1.19, "lower_mark_eV": -2.2, "upper_mark_eV": -0.5}, "O 2p": {"electrons_per_atom": 5.0, "centre_eV": -2.25, "lower_mark_eV": -3.1, "upper_mark_eV": -1.4}}, "shares_within_0.3_eV_of_the_valence_band_top_percent": {"Eu 4f": 57, "O 2p": 38, "Eu 5d": 2, "the rest": 3}, "shares_within_0.3_eV_of_the_conduction_band_bottom_percent": {"Eu 4f": 81, "O 2p": 17, "the rest": 2}, "shares_of_the_highest_filled_state_percent": {"Eu 4f": 51, "O 2p": 47, "the rest": 2}, "shares_of_the_lowest_empty_state_percent": {"Eu 4f": 86, "O 2p": 12, "the rest": 2}, "other_spins_edge_below_the_valence_band_top_eV": 1.43, "other_spins_edge_above_the_conduction_band_bottom_eV": 2.8, "top_and_bottom_have_opposite_spins": false}, "ground_state": {"method": "r²SCAN", "program": "our DFT code", "energy_above_hull_meV_per_atom": 0, "magnetic_order": "ferromagnetic", "kind_of_order_is_decided_in_this_method": false}, "notes_on_the_results": {"notes": ["The highest energy at which Rb 4p holds most of the states is −10.70 eV, and the next band begins 7.00 eV above that.", "The remaining notes are on the crystal's structure and ground state.", "Its Eu has a moment of about 6 μB, which marks it as trivalent, or nearly so. The real trivalent ion has no moment in its ground state, since its orbital moment, which is left out here, cancels its spin. r²SCAN also puts its one empty majority-spin 4f level at or just above the Fermi level, which closes any real gap or makes it far too narrow.", "The magnetic order is undecided, since the lowest states are too close to rank with confidence."]}, "run_times": {"this_property": ["Our DFT code, r²SCAN single point with density of states (4 atoms, 10×10×10 k-mesh, 18×18×18 k-mesh for the density of states, spin-polarised): 37 s on 16 vCPUs (AMD EPYC)."]}}